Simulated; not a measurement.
{"formula": "Ba3Al2Sn2", "space_group": "Immm", "property": "phonon spectrum", "method": {"name": "harmonic phonons by finite displacements in r²SCAN", "program": "The DFT code for the forces and phonopy 4.13 for the interpolation, with our own scripts for the force constants and sums", "known_error": "In our tests on crystals that r²SCAN makes metals without moments, the entropy at 298 K was typically 2% from the measured one and at worst 13% too low (13 crystals), the highest optical frequency at Γ, without any longitudinal shift, typically 4% and at worst 14% (14), and the zone's boundary wasn't tested."}, "notes": ["The force constants are from frozen waves at 10 distinct wavevectors, on a superlattice that is at least 10 Å across. The softest waves were calculated again with more k-points.", "The electrons are smeared by 0.15 eV, which weakens any anomaly that comes from the Fermi surface.", "The sums over the modes are given whether or not the crystal survives to each temperature, and leave out anharmonicity, thermal expansion and the electrons' part.", "The k-points can move a metal's low modes far: in our tests a denser mesh raised one by half in one metal, and made a large imaginary one real in another.", "An instability that the Fermi surface causes between the calculated wavevectors could be missed, as could a weak one to a uniform strain.", "The Debye temperature is that of a Debye spectrum with the same mean frequency, and can lie far from the usual one, which rests on the sound waves.", "The dispersion's lines are in the reciprocal axes of the conventional cell, and run from Γ up to the wave that doubles the primitive cell. A point with * is interpolated, which is least sure for the lowest branches, and can make a real mode imaginary.", "Wavevectors q are in the reciprocal axes of the conventional cell.", "The values leave out spin–orbit coupling."], "structure": {"cell": {"a": 4.614, "b": 5.286, "c": 20.721}, "sites": [["Ba", "2a", 0, 0, 0], ["Ba", "4j", 0.5, 0, 0.182], ["Al", "4i", 0, 0, 0.4385], ["Sn", "4j", 0.5, 0, 0.3644]], "relaxed_in": "r²SCAN", "starting_structure": "a measured one from the Crystallography Open Database"}, "values": {"has_imaginary_modes": false, "highest_frequency_cm-1": 370, "optical_frequencies_at_gamma_cm-1": [47, 49, 68, 68, 77, 79, 89, 92, 93, 94, 96, 102, 130, 153, 220, 249, 257, 370], "frequencies_at_zone_boundary_cm-1": {"q = (0, 0, 1)": [22, 27, 34, 41, 47, 61, 69, 72, 84, 88, 89, 94, 95, 97, 100, 131, 154, 219, 249, 257, 369], "q = (0, 1/2, 1/2)": [56, 60, 62, 63, 64, 66, 70, 73, 76, 84, 85, 86, 90, 96, 104, 126, 142, 218, 247, 257, 367], "q = (1/2, 1/2, 0)": [56, 59, 64, 67, 71, 72, 72, 74, 79, 83, 94, 96, 97, 98, 102, 123, 153, 204, 248, 260, 357], "q = (1/2, 0, 1/2)": [62, 64, 67, 68, 69, 73, 74, 76, 80, 82, 84, 93, 99, 105, 122, 144, 156, 199, 245, 266, 354]}, "dispersion_cm-1": {"(ζ, 0, 0)": {"ζ = 0": [0, 0, 0, 47, 49, 68, 68, 77, 79, 89, 92, 93, 94, 96, 102, 130, 153, 220, 249, 257, 370], "ζ = 1/4*": [39, 42, 59, 61, 62, 65, 72, 81, 82, 86, 88, 91, 95, 103, 111, 133, 156, 203, 248, 259, 363], "ζ = 1/2*": [62, 64, 66, 68, 69, 73, 74, 76, 80, 81, 83, 94, 99, 105, 122, 144, 156, 199, 245, 266, 354], "ζ = 3/4*": [45, 50, 51, 51, 70, 73, 74, 76, 77, 84, 89, 89, 94, 104, 111, 133, 156, 203, 247, 263, 362], "ζ = 1": [22, 27, 34, 41, 47, 61, 69, 72, 84, 88, 89, 94, 95, 97, 100, 131, 154, 219, 249, 257, 369]}, "(0, ζ, 0)": {"ζ = 0": [0, 0, 0, 47, 49, 68, 68, 77, 79, 89, 92, 93, 94, 96, 102, 130, 153, 220, 249, 257, 370], "ζ = 1/4*": [31, 38, 52, 54, 57, 66, 70, 77, 78, 84, 89, 92, 93, 96, 103, 127, 148, 219, 248, 257, 368], "ζ = 1/2*": [54, 61, 62, 64, 64, 68, 69, 73, 76, 84, 84, 86, 91, 95, 105, 126, 142, 218, 247, 257, 367], "ζ = 3/4*": [40, 44, 48, 51, 62, 70, 72, 74, 77, 82, 89, 91, 92, 92, 104, 129, 148, 218, 248, 257, 368], "ζ = 1": [22, 27, 34, 41, 47, 61, 69, 72, 84, 88, 89, 94, 95, 97, 100, 131, 154, 219, 249, 257, 369]}, "(0, 0, ζ)": {"ζ = 0": [0, 0, 0, 47, 49, 68, 68, 77, 79, 89, 92, 93, 94, 96, 102, 130, 153, 220, 249, 257, 370], "ζ = 1/4*": [7, 8, 15, 45, 48, 68, 69, 75, 81, 89, 91, 94, 95, 96, 102, 131, 153, 220, 249, 257, 369], "ζ = 1/2*": [14, 16, 29, 42, 46, 68, 70, 70, 83, 89, 89, 94, 96, 96, 101, 131, 153, 220, 249, 257, 369], "ζ = 3/4*": [19, 23, 37, 40, 42, 65, 69, 72, 84, 88, 90, 94, 95, 97, 100, 131, 153, 219, 249, 257, 369], "ζ = 1": [22, 27, 34, 41, 47, 61, 69, 72, 84, 88, 89, 94, 95, 97, 100, 131, 154, 219, 249, 257, 369]}}, "density_of_states": {"bin_width_cm-1": 20, "percent_of_modes": [0, 2, 11, 28, 22, 8, 5, 5, 0, 0, 5, 0, 8, 2, 0, 0, 0, 2, 3]}, "mean_frequency_cm-1": 119, "mean_frequency_by_element_cm-1": {"Ba": 74, "Al": 214, "Sn": 93}, "debye_temperature_of_the_mean_frequency_K": 229, "widest_gap_cm-1": 88, "branch_groups": [{"branches": 17, "range_cm-1": [0, 156], "kinetic_energy_percent": {"Ba": 53, "Sn": 33, "Al": 14}}, {"branches": 1, "range_cm-1": [199, 220], "kinetic_energy_percent": {"Al": 84, "Sn": 15}}, {"branches": 1, "range_cm-1": [245, 249], "kinetic_energy_percent": {"Al": 88, "Sn": 11}}, {"branches": 1, "range_cm-1": [257, 266], "kinetic_energy_percent": {"Al": 92}}, {"branches": 1, "range_cm-1": [354, 370], "kinetic_energy_percent": {"Al": 99}}], "zero_point_energy_meV_per_atom": 22.2, "vibrational_free_energy_meV_per_atom": {"50 K": 21, "100 K": 14, "200 K": -15, "298 K": -55, "600 K": -221, "1000 K": -500}, "vibrational_entropy_J_per_K_mol_atoms": {"50 K": 7.9, "100 K": 19.3, "200 K": 34.2, "298 K": 43.6, "600 K": 60.7, "1000 K": 73.3}, "isochoric_heat_capacity_J_per_K_mol_atoms": {"50 K": 12.9, "100 K": 19.4, "200 K": 23.0, "298 K": 24.0, "600 K": 24.7, "1000 K": 24.9}, "isochoric_specific_heat_at_298_K_J_per_g_K": 0.239, "mean_on_site_force_constant_N_per_m": {"Ba": 47, "Al": 85, "Sn": 72}, "rms_displacement_along_one_axis_at_298_K_Å": {"Ba": 0.113, "Al": 0.116, "Sn": 0.107}, "rms_displacement_along_one_axis_at_0_K_Å": {"Ba": 0.042, "Al": 0.06, "Sn": 0.042}, "rms_displacement_by_axis_at_298_K_Å": {"Ba": {"a": 0.111, "b": 0.11, "c": 0.116}, "Al": {"a": 0.1, "b": 0.141, "c": 0.101}, "Sn": {"a": 0.093, "b": 0.119, "c": 0.107}}}, "ground_state": {"method": "r²SCAN", "program": "dft", "energy_above_hull_meV_per_atom": 0, "magnetic_order": "none"}, "notes_on_the_results": {"notes": ["The zone's boundary is listed only where a wave doubles the cell. The softest mode there has 55% of its kinetic energy on Ba and 37% on Sn, and moves the atoms mostly along a."]}, "run_times": {"this_property": ["r²SCAN single point (7 atoms, 384 k-points): 22 s on 4 vCPUs (AMD EPYC).", "r²SCAN single point, 70 runs: from 18 s (7 atoms, 384 k-points) to 2.5 min (42 atoms, 64 k-points) on 16 vCPUs (AMD EPYC), summing to 73 min.", "phonopy, phonon spectrum and thermal properties from given force constants (7 atoms): 1 s on 4 vCPUs (AMD EPYC).", "phonopy, phonon density of states from given force constants (7 atoms): 1 s on 4 vCPUs (AMD EPYC).", "phonopy, phonon dispersion from given force constants (7 atoms): 2 s on 4 vCPUs (AMD EPYC).", "Together these used 20 vCPU-hours."]}}